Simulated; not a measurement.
{"formula": "Rb3BiBr6", "space_group": "Pnma", "property": "electric field gradients and quadrupole couplings", "method": {"name": "r²SCAN+rVV10", "program": "dft", "known_error": "In our tests on 74 crystals, 83 quadrupole couplings of various elements lay typically 10% from the measured ones, and within 25% four times in five, though small ones can be far off."}, "notes": ["The gradients are for atoms at rest. Vzz is the tensor's principal value of largest size. A coupling is the size of eQVzz/h, for the isotope's tabulated quadrupole moment Q (Stone, IAEA, INDC(NDS)-0833, 2021, and for Bi arXiv:2503.19488). A site's number counts its element's sites in the structure's order. The gradients are calculated with harder PAW data than usual, which can change the gradients at elements other than Bi by about a tenth.", "Spin–orbit coupling is left out, which can move the gradients at and beside Bi. In our tests it moved some heavy elements' by next to nothing, and Bi's in Bi₂Se₃ by over half.", "The remaining notes are on the crystal's structure and ground state.", "Without spin–orbit coupling, the gap in r²SCAN+rVV10 of a compound of Pb, Bi or Po can be far wider than the real one, as it is in PbTe and Bi₂Te₃.", "With spin–orbit coupling a gap in r²SCAN+rVV10 is usually too narrow, so it needn't be nearer the real one than the gap without."], "caution": "Some of these results are doubtful; see the notes after them.", "values": {"sites": {"Rb1": {"Vzz_1e21_V_per_m2": -1.4, "asymmetry": 0.85, "isotope": "87Rb", "quadrupole_coupling_size_MHz": 4.52, "highest_NQR_line_MHz": 2.52}, "Rb2": {"Vzz_1e21_V_per_m2": 3.14, "asymmetry": 0.25, "isotope": "87Rb", "quadrupole_coupling_size_MHz": 10.1, "highest_NQR_line_MHz": 5.13}, "Rb3": {"Vzz_1e21_V_per_m2": 2.21, "asymmetry": 0.72, "isotope": "87Rb", "quadrupole_coupling_size_MHz": 7.12, "highest_NQR_line_MHz": 3.85}, "Bi1": {"Vzz_1e21_V_per_m2": 8.94, "asymmetry": 0.93, "Vzz_axis": "towards a neighbouring Br", "isotope": "209Bi", "quadrupole_coupling_size_MHz": 91.2, "highest_NQR_line_MHz": 14.1}, "Bi2": {"Vzz_1e21_V_per_m2": 5.91, "asymmetry": 0.35, "Vzz_axis": "towards a neighbouring Br", "isotope": "209Bi", "quadrupole_coupling_size_MHz": 60.3, "highest_NQR_line_MHz": 9.95}, "Br1": {"Vzz_1e21_V_per_m2": 17.0, "asymmetry": 0.02, "isotope": "79Br", "quadrupole_coupling_size_MHz": 127, "highest_NQR_line_MHz": 63.5}, "Br2": {"Vzz_1e21_V_per_m2": 18.3, "asymmetry": 0.06, "isotope": "79Br", "quadrupole_coupling_size_MHz": 137, "highest_NQR_line_MHz": 68.4}, "Br3": {"Vzz_1e21_V_per_m2": 20.1, "asymmetry": 0.08, "isotope": "79Br", "quadrupole_coupling_size_MHz": 150, "highest_NQR_line_MHz": 75.2}, "Br4": {"Vzz_1e21_V_per_m2": 21.0, "asymmetry": 0.21, "isotope": "79Br", "quadrupole_coupling_size_MHz": 156, "highest_NQR_line_MHz": 78.8}, "Br5": {"Vzz_1e21_V_per_m2": 19.6, "asymmetry": 0.16, "isotope": "79Br", "quadrupole_coupling_size_MHz": 146, "highest_NQR_line_MHz": 73.3}, "Br6": {"Vzz_1e21_V_per_m2": 21.1, "asymmetry": 0.15, "isotope": "79Br", "quadrupole_coupling_size_MHz": 157, "highest_NQR_line_MHz": 78.9}, "Br7": {"Vzz_1e21_V_per_m2": 18.0, "asymmetry": 0.16, "isotope": "79Br", "quadrupole_coupling_size_MHz": 134, "highest_NQR_line_MHz": 67.5}}}, "structure": {"cell": {"a": 13.166, "b": 26.709, "c": 8.397}, "sites": [["Rb", "8d", 0.0102, 0.1578, 0.0752], ["Rb", "8d", 0.1565, 0.1597, 0.5668], ["Rb", "8d", 0.1779, 0.5449, 0.5673], ["Bi", "4a", 0, 0, 0], ["Bi", "4c", 0.3324, 0.25, 0.9949], ["Br", "4c", 0.0305, 0.25, 0.357], ["Br", "4c", 0.1331, 0.25, 0.8571], ["Br", "8d", 0.0707, 0.0484, 0.289], ["Br", "8d", 0.1088, 0.6706, 0.2888], ["Br", "8d", 0.1187, 0.0683, 0.8196], ["Br", "8d", 0.1718, 0.5634, 0.9959], ["Br", "8d", 0.2258, 0.6704, 0.7099]], "relaxed_in": "r²SCAN+rVV10", "starting_structure": "a calculated one from the Materials Project"}, "ground_state": {"method": "r²SCAN+rVV10", "program": "dft", "energy_above_hull_meV_per_atom": 0, "magnetic_order": "none"}, "notes_on_the_results": {"notes": ["By Löwdin's projections, Bi1's p orbital along the axis of Vzz holds 0.67 electrons, and the two across it 0.68 each on average; Bi2's p orbital along the axis of Vzz holds 0.66 electrons, and the two across it 0.67 each on average. These counts move charge from anions to cations, so they compare only between sites with like neighbours, and to about 0.03 electron. In our tests an imbalance of under 0.2 electron followed the gradient poorly.", "Where the asymmetry is near 1, Vzz's sign and axis say little.", "The remaining notes are on the crystal's structure and ground state.", "The ground state's band edges weren't searched for again with spin–orbit coupling, so its gap with that may be too wide."]}, "run_times": {"this_property": ["r²SCAN+rVV10 single point with electric field gradients (80 atoms, 12 k-points, 800 eV cutoff): 5.2 min on 32 vCPUs (Intel Xeon).", "r²SCAN+rVV10 single point (80 atoms, 12 k-points): 4.6 min on 16 vCPUs (Intel Xeon).", "Together these used 4.0 vCPU-hours."]}}